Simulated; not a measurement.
{"series": "On fluorinated wurtzite ZnO(10-10), with 11.9 F per nm², MCl₃ hands one Cl to one Zn atom, and leaves with one of the surface's halogen atoms", "what_changes": "the central atom M", "about": "These values are gathered from the members' own records, and the series may have further members that aren't given here. A pair of members is compared in the methods that have both. The methods disagree on it if two put it in opposite orders, each by more than any stated margin, and it's otherwise too close to tell if one is within that margin. Signs are counted likewise. A percentage is null where the mean size is within the margin. Agreement between methods doesn't show that they're right.", "quantities": [{"quantity": "the saddle's energy from the gas, in eV", "methods_and_checks": ["A model of a step in thermal atomic layer etching. Materials and reagents are varied systematically, so this pair needn't be a known or workable etch. A star marks what is bound to the surface. Each gas is the one written molecule, though some would condense or form dimers, as those of Al and Ga do strongly. Plane-wave PAW DFT on slabs in the DFT code, with no zero-point terms. A learned potential proposed the structures, r²SCAN+rVV10 converged them, and any other method is a single point on those. This sort missed our check against the temperatures at which chlorosilanes begin to exchange Cl for F on fluoride powders, which tests only an order. Over 14 cases, the path's highest point over the free reagent in r²SCAN+rVV10 put 16 of 22 like pairs (73%) in the measured order, where the mark was 75% and chance gives 50%. No other reagent or sort of surface was tested. Si(CH₃)₄, which doesn't react, lay above SiCl₄ on 5 of the 5 fluorides that have both values, where the mark was 5 of 6. No single step's measured barrier was found. RPBE has no dispersion term, so can put a state that dispersion binds, as it does a large adsorbed molecule, far too high. The methods' agreement is therefore also counted without it. A search with twice the effort and another seed led DFT to a highest saddle or a product over 0.1 eV lower in 8 of 28 repeated cases (by up to 1.19 eV), and to another sort of outcome in 3. On bare oxides alone, it found a lower one in 4 of 7. "], "members": [{"member": "Al", "note": "F* + AlCl₃ → Cl* + AlFCl₂. Al goes to a bridging F that isn't bonded to that Zn atom. The path's last stretch only trades one F for another, and may not be needed. In r²SCAN+rVV10 this path's own products lie 1.2 eV above the saddle. No path was converged up to one of its minima, so a higher saddle may lie there. Other bonds have also changed by the path's end. Another bond has changed by its saddle, so its barrier may be partly another reaction's. It's on the prepared surface, which can rebuild to a lower form. Its own record lists a doubt.", "r²SCAN+rVV10": -2.01, "HSE06-D3(BJ)": -1.98, "rev-vdW-DF2": -1.67, "RPBE": -0.67, "ωB97M-V": -1.94}, {"member": "B", "note": "F* + BCl₃ → Cl* + BFCl₂. B goes to a bridging F of the same Zn atom. The B–F bond is already made at the path's start, and its forming may have a barrier. It's on the prepared surface, which can rebuild to a lower form. A path with no barrier was found."}, {"member": "Ga", "note": "F* + GaCl₃ → Cl* + GaFCl₂. Ga goes to a bridging F that isn't bonded to that Zn atom. The path also pulls the metal atom from its site. In r²SCAN+rVV10 this path's own products lie 1.6 eV above the saddle. No path was converged up to one of its minima, so a higher saddle may lie there. In r²SCAN+rVV10 another proposed path, which wasn't followed, has a saddle 0.5 eV lower. It's on the prepared surface, which can rebuild to a lower form. Its path ends far above the lowest product."}, {"member": "P", "note": "F* + PCl₃ → Cl* + PFCl₂. P goes to a bridging F that isn't bonded to that Zn atom. The path starts after a move of one of the surface's F, whose barrier is unknown. It's on the prepared surface, which can rebuild to a lower form. Its own record lists a doubt.", "r²SCAN+rVV10": -0.16, "HSE06-D3(BJ)": -0.05, "rev-vdW-DF2": 0.15, "RPBE": 1.29, "ωB97M-V": 0.07}], "agreement": {"margin": 0.03, "all methods but RPBE": {"on_each_member's_sign": {"agree": 1, "disagree": 1}, "on_each_pair's_order": {"agree": 1, "disagree": 0}}, "all methods": {"on_each_member's_sign": {"agree": 1, "disagree": 1}, "on_each_pair's_order": {"agree": 1, "disagree": 0}}, "HSE06-D3(BJ) against r²SCAN+rVV10": {"on_each_member's_sign": {"agree": 2, "disagree": 0}, "on_each_pair's_order": {"agree": 1, "disagree": 0}, "mean_difference": 0.07, "mean_absolute_difference_as_percent_of_the_mean_size": 6.5, "mean_absolute_difference_in_changes_between_members_as_percent_of_their_mean_size": 4.3}, "rev-vdW-DF2 against r²SCAN+rVV10": {"on_each_member's_sign": {"agree": 1, "disagree": 1}, "on_each_pair's_order": {"agree": 1, "disagree": 0}, "mean_difference": 0.325, "mean_absolute_difference_as_percent_of_the_mean_size": 30.0, "mean_absolute_difference_in_changes_between_members_as_percent_of_their_mean_size": 1.6}, "ωB97M-V against r²SCAN+rVV10": {"on_each_member's_sign": {"agree": 1, "disagree": 1}, "on_each_pair's_order": {"agree": 1, "disagree": 0}, "mean_difference": 0.15, "mean_absolute_difference_as_percent_of_the_mean_size": 13.8, "mean_absolute_difference_in_changes_between_members_as_percent_of_their_mean_size": 8.6}, "RPBE against r²SCAN+rVV10": {"on_each_member's_sign": {"agree": 1, "disagree": 1}, "on_each_pair's_order": {"agree": 1, "disagree": 0}, "mean_difference": 1.4, "mean_absolute_difference_as_percent_of_the_mean_size": 128.6, "mean_absolute_difference_in_changes_between_members_as_percent_of_their_mean_size": 5.9}}}, {"quantity": "the adsorption energy, in eV", "methods_and_checks": ["A model of a step in thermal atomic layer etching. Materials and reagents are varied systematically, so this pair needn't be a known or workable etch. A star marks what is bound to the surface. Each gas is the one written molecule, though some would condense or form dimers, as those of Al and Ga do strongly. Plane-wave PAW DFT on slabs in the DFT code, with no zero-point terms. A learned potential proposed the structures, r²SCAN+rVV10 converged them, and any other method is a single point on those. This sort missed our check against the temperatures at which chlorosilanes begin to exchange Cl for F on fluoride powders, which tests only an order. Over 14 cases, the path's highest point over the free reagent in r²SCAN+rVV10 put 16 of 22 like pairs (73%) in the measured order, where the mark was 75% and chance gives 50%. No other reagent or sort of surface was tested. Si(CH₃)₄, which doesn't react, lay above SiCl₄ on 5 of the 5 fluorides that have both values, where the mark was 5 of 6. No single step's measured barrier was found. RPBE has no dispersion term, so can put a state that dispersion binds, as it does a large adsorbed molecule, far too high. The methods' agreement is therefore also counted without it. A search with twice the effort and another seed led DFT to a highest saddle or a product over 0.1 eV lower in 8 of 28 repeated cases (by up to 1.19 eV), and to another sort of outcome in 3. On bare oxides alone, it found a lower one in 4 of 7. "], "members": [{"member": "Al", "note": "F* + AlCl₃ → Cl* + AlFCl₂. The gas is bound as an adduct, by its Al to the surface's O. A ligand has all but passed to the surface. It's on the prepared surface, which can rebuild to a lower form. Its own record lists a doubt.", "r²SCAN+rVV10": -2.24, "HSE06-D3(BJ)": -2.08, "rev-vdW-DF2": -1.61, "RPBE": -0.04, "ωB97M-V": -2.16}, {"member": "B", "note": "F* + BCl₃ → Cl* + BFCl₂. The gas is bound as an adduct, by its B to the surface's F. It's on the prepared surface, which can rebuild to a lower form. Its own record lists a doubt.", "r²SCAN+rVV10": -1.18, "HSE06-D3(BJ)": -1.1, "rev-vdW-DF2": -0.86, "RPBE": 0.22, "ωB97M-V": -1.1}, {"member": "Ga", "note": "F* + GaCl₃ → Cl* + GaFCl₂. The gas is bound as an adduct, by its Ga to the surface's O. It's on the prepared surface, which can rebuild to a lower form. Its own record lists a doubt.", "r²SCAN+rVV10": -1.4, "HSE06-D3(BJ)": -1.15, "rev-vdW-DF2": -0.8, "RPBE": 0.72, "ωB97M-V": -1.24}, {"member": "P", "note": "F* + PCl₃ → Cl* + PFCl₂. It's on the prepared surface, which can rebuild to a lower form. Its own record lists a doubt.", "r²SCAN+rVV10": -0.68, "HSE06-D3(BJ)": -0.61, "rev-vdW-DF2": -0.42, "RPBE": 0.61, "ωB97M-V": -0.57}], "agreement": {"margin": 0.03, "all methods but RPBE": {"on_each_member's_sign": {"agree": 4, "disagree": 0}, "on_each_pair's_order": {"agree": 5, "disagree": 1}}, "all methods": {"on_each_member's_sign": {"agree": 1, "disagree": 3}, "on_each_pair's_order": {"agree": 4, "disagree": 2}}, "HSE06-D3(BJ) against r²SCAN+rVV10": {"on_each_member's_sign": {"agree": 4, "disagree": 0}, "on_each_pair's_order": {"agree": 6, "disagree": 0}, "mean_difference": 0.14, "mean_absolute_difference_as_percent_of_the_mean_size": 10.2, "mean_absolute_difference_in_changes_between_members_as_percent_of_their_mean_size": 12.7}, "rev-vdW-DF2 against r²SCAN+rVV10": {"on_each_member's_sign": {"agree": 4, "disagree": 0}, "on_each_pair's_order": {"agree": 5, "disagree": 1}, "mean_difference": 0.453, "mean_absolute_difference_as_percent_of_the_mean_size": 32.9, "mean_absolute_difference_in_changes_between_members_as_percent_of_their_mean_size": 28.4}, "ωB97M-V against r²SCAN+rVV10": {"on_each_member's_sign": {"agree": 4, "disagree": 0}, "on_each_pair's_order": {"agree": 6, "disagree": 0}, "mean_difference": 0.107, "mean_absolute_difference_as_percent_of_the_mean_size": 7.8, "mean_absolute_difference_in_changes_between_members_as_percent_of_their_mean_size": 5.5}, "RPBE against r²SCAN+rVV10": {"on_each_member's_sign": {"agree": 1, "disagree": 3}, "on_each_pair's_order": {"agree": 4, "disagree": 2}, "mean_difference": 1.75, "mean_absolute_difference_as_percent_of_the_mean_size": 127.5, "mean_absolute_difference_in_changes_between_members_as_percent_of_their_mean_size": 70.4}}}, {"quantity": "the reaction energy, in eV", "methods_and_checks": ["A model of a step in thermal atomic layer etching. Materials and reagents are varied systematically, so this pair needn't be a known or workable etch. A star marks what is bound to the surface. Each gas is the one written molecule, though some would condense or form dimers, as those of Al and Ga do strongly. Plane-wave PAW DFT on slabs in the DFT code, with no zero-point terms. A learned potential proposed the structures, r²SCAN+rVV10 converged them, and any other method is a single point on those. This sort missed our check against the temperatures at which chlorosilanes begin to exchange Cl for F on fluoride powders, which tests only an order. Over 14 cases, the path's highest point over the free reagent in r²SCAN+rVV10 put 16 of 22 like pairs (73%) in the measured order, where the mark was 75% and chance gives 50%. No other reagent or sort of surface was tested. Si(CH₃)₄, which doesn't react, lay above SiCl₄ on 5 of the 5 fluorides that have both values, where the mark was 5 of 6. No single step's measured barrier was found. RPBE has no dispersion term, so can put a state that dispersion binds, as it does a large adsorbed molecule, far too high. The methods' agreement is therefore also counted without it. A search with twice the effort and another seed led DFT to a highest saddle or a product over 0.1 eV lower in 8 of 28 repeated cases (by up to 1.19 eV), and to another sort of outcome in 3. On bare oxides alone, it found a lower one in 4 of 7. "], "members": [{"member": "Al", "note": "F* + AlCl₃ → Cl* + AlFCl₂. It's on the prepared surface, which can rebuild to a lower form. Its own record lists a doubt.", "r²SCAN+rVV10": -0.77, "HSE06-D3(BJ)": -0.8, "rev-vdW-DF2": -0.77, "RPBE": -0.63, "ωB97M-V": -0.76}, {"member": "B", "note": "F* + BCl₃ → Cl* + BFCl₂. It's on the prepared surface, which can rebuild to a lower form. The surface after is in the lowest form that was found with the ligand on that atom, and not the path's own. Its own record lists a doubt.", "r²SCAN+rVV10": -1.19, "rev-vdW-DF2": -1.1, "RPBE": -0.91, "HSE06-D3(BJ)": -1.24, "ωB97M-V": -1.19}, {"member": "Ga", "note": "F* + GaCl₃ → Cl* + GaFCl₂. It's on the prepared surface, which can rebuild to a lower form. The surface after is in the lowest form that was found with the ligand on that atom, and not the path's own. Its own record lists a doubt.", "r²SCAN+rVV10": -0.23, "rev-vdW-DF2": -0.21, "RPBE": -0.04, "HSE06-D3(BJ)": -0.27, "ωB97M-V": -0.21}, {"member": "P", "note": "F* + PCl₃ → Cl* + PFCl₂. It's on the prepared surface, which can rebuild to a lower form. The surface after is in the lowest form that was found with the ligand on that atom, and not the path's own. Its own record lists a doubt.", "r²SCAN+rVV10": -0.89, "rev-vdW-DF2": -0.8, "RPBE": -0.6, "HSE06-D3(BJ)": -0.92, "ωB97M-V": -0.92}], "agreement": {"margin": 0.03, "all methods but RPBE": {"on_each_member's_sign": {"agree": 4, "disagree": 0}, "on_each_pair's_order": {"agree": 5, "disagree": 0, "too_close_to_tell": 1}}, "all methods": {"on_each_member's_sign": {"agree": 4, "disagree": 0}, "on_each_pair's_order": {"agree": 5, "disagree": 0, "too_close_to_tell": 1}}, "HSE06-D3(BJ) against r²SCAN+rVV10": {"on_each_member's_sign": {"agree": 4, "disagree": 0}, "on_each_pair's_order": {"agree": 6, "disagree": 0}, "mean_difference": -0.0375, "mean_absolute_difference_as_percent_of_the_mean_size": 4.9, "mean_absolute_difference_in_changes_between_members_as_percent_of_their_mean_size": 2.3}, "rev-vdW-DF2 against r²SCAN+rVV10": {"on_each_member's_sign": {"agree": 4, "disagree": 0}, "on_each_pair's_order": {"agree": 5, "disagree": 0, "too_close_to_tell": 1}, "mean_difference": 0.05, "mean_absolute_difference_as_percent_of_the_mean_size": 6.5, "mean_absolute_difference_in_changes_between_members_as_percent_of_their_mean_size": 11.3}, "ωB97M-V against r²SCAN+rVV10": {"on_each_member's_sign": {"agree": 4, "disagree": 0}, "on_each_pair's_order": {"agree": 6, "disagree": 0}, "mean_difference": 0.0, "mean_absolute_difference_as_percent_of_the_mean_size": 1.9, "mean_absolute_difference_in_changes_between_members_as_percent_of_their_mean_size": 5.3}, "RPBE against r²SCAN+rVV10": {"on_each_member's_sign": {"agree": 4, "disagree": 0}, "on_each_pair's_order": {"agree": 5, "disagree": 0, "too_close_to_tell": 1}, "mean_difference": 0.225, "mean_absolute_difference_as_percent_of_the_mean_size": 29.2, "mean_absolute_difference_in_changes_between_members_as_percent_of_their_mean_size": 18.0}}}]}